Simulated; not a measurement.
{"material": "amorphous Ga₀.₆Zr₀.₄O₁.₇ on Si", "family": "amorphous insulators on silicon, germanium and other cubic channels", "design": {"channel": "Si", "host": "Ga", "guest": "Zr", "share": 0.4, "nitrogen": 0}, "what": "one cell of amorphous Ga₀.₆Zr₀.₄O₁.₇", "formula": "Ga24Zr16O68", "method": "Quenched from the melt with the learned potential PET-MAD, which also gave the vibrations, and relaxed with its cell in r²SCAN (our DFT code). The gap with vibrations is from one snapshot, so its difference from the gap at rest is noisy. A gap is at Γ. It passes over one filled level for every 20 anions, and up to as many empty ones that are spread over fewer than ten atoms. The optical permittivity is from r²SCAN in VASP.", "check_against_measurements": {"summary": "This method failed its check, against internal photoemission from one group on 12 channels and photoemission from seven groups on silicon. Between channels, a change in the insulator's conduction edge over the channel's valence edge was 0.68 eV off (root mean square), where 0.5 was allowed and predicting no change gives 0.70. A change of insulator was 0.69 eV off for electrons, against 0.64, and 0.87 for holes, against 0.92. Without silica, both were about twice as far off as predicting no change. Against internal photoemission, the conduction edges of insulators other than silica lay 0.5 eV too low on silicon, on average, and 0.5 eV too high on germanium. Barriers for holes were 0.7 eV too high on average, and Al₂O₃'s and HfO₂'s on silicon 0.9 to 2.3 eV too high. Nine of the alloy channels weren't compared, SiGe among them. The channel's gap, which the barrier for electrons subtracts, is unchecked, as are the density, the permittivity and the bonds.", "properties": {}}, "caveats": ["By our own rule, a cell is partly crystallised if its cations' strongest Bragg peak is over half a perfect crystal's. Glassy ones have 0.15 to 0.4 of it, and some lie between.", "The hybrid's gaps of these glasses can miss those of real films by about 2 eV either way. Silica's is 9.9 eV against a measured 8.9 (Afanas'ev and Stesmans, 2000)."], "quench_ps": 14.1, "partly_crystallised": false, "density_g_cm3": 5.126, "optical_permittivity_zz": 3.905, "gap_ev": {"r2scan": 3.676, "hse06": 4.801, "dielectric_dependent_pbe0": 5.607, "dielectric_dependent_pbe0_with_vibrations": 5.559}, "cations": {"Ga": {"anions_around": 4.458, "median_bond_angstrom": 1.883}, "Zr": {"anions_around": 6.25, "median_bond_angstrom": 2.128}}, "largest_force_left_ev_angstrom": 0.039, "structure_from_learned_potential": {"lattice_angstrom": [[11.111, 0.0, 0.0], [0.0, 11.111, 0.0], [0.0, 0.0, 11.111]], "sites_fractional": [["Zr", 0.8478, 0.1959, 0.4704], ["O", 0.8919, 0.3902, 0.9284], ["O", 0.9808, 0.2385, 0.1136], ["Zr", 0.9547, 0.9492, 0.3301], ["Ga", 0.691, 0.3797, 0.2699], ["Zr", 0.0291, 0.6586, 0.6132], ["O", 0.7367, 0.9777, 0.7123], ["Ga", 0.4849, 0.4508, 0.4562], ["Ga", 0.3374, 0.2615, 0.513], ["O", 0.4829, 0.7916, 0.0692], ["Ga", 0.7761, 0.708, 0.2229], ["O", 0.495, 0.3134, 0.5508], ["O", 0.1325, 0.3049, 0.8246], ["Ga", 0.93, 0.8741, 0.0234], ["Ga", 0.8144, 0.7516, 0.8191], ["Ga", 0.0793, 0.1008, 0.1353], ["Zr", 0.7666, 0.3203, 0.7838], ["O", 0.0636, 0.8023, 0.3294], ["Ga", 0.5317, 0.6448, 0.1407], ["O", 0.9251, 0.2225, 0.7537], ["O", 0.025, 0.386, 0.3284], ["O", 0.1787, 0.7127, 0.5358], ["O", 0.9146, 0.0003, 0.5016], ["Zr", 0.9945, 0.2428, 0.9164], ["O", 0.9427, 0.9946, 0.1347], ["O", 0.6821, 0.7202, 0.7232], ["Ga", 0.5023, 0.406, 0.9474], ["O", 0.4752, 0.2514, 0.0119], ["O", 0.2809, 0.0964, 0.7843], ["O", 0.8898, 0.5984, 0.2922], ["O", 0.7923, 0.3714, 0.4005], ["O", 0.7911, 0.8683, 0.3042], ["O", 0.516, 0.9562, 0.2891], ["O", 0.0495, 0.5002, 0.5201], ["Zr", 0.783, 0.146, 0.1357], ["O", 0.2354, 0.3331, 0.6283], ["O", 0.3177, 0.4181, 0.429], ["O", 0.0447, 0.0254, 0.7297], ["O", 0.8017, 0.4047, 0.1464], ["Ga", 0.9062, 0.4941, 0.4241], ["O", 0.1692, 0.5866, 0.2995], ["O", 0.7456, 0.2548, 0.6057], ["O", 0.0527, 0.8205, 0.9203], ["Zr", 0.1809, 0.9536, 0.8561], ["Ga", 0.7792, 0.5073, 0.9979], ["O", 0.0103, 0.232, 0.5275], ["O", 0.7809, 0.4749, 0.7096], ["Zr", 0.26, 0.7483, 0.3648], ["O", 0.5344, 0.4248, 0.2973], ["Ga", 0.0326, 0.6658, 0.2237], ["O", 0.3981, 0.6829, 0.4695], ["O", 0.2857, 0.8773, 0.2353], ["Ga", 0.3096, 0.7964, 0.0923], ["O", 0.6402, 0.8349, 0.4951], ["O", 0.3137, 0.9071, 0.4628], ["Zr", 0.2655, 0.526, 0.1257], ["O", 0.3683, 0.6566, 0.2172], ["O", 0.8577, 0.6222, 0.5299], ["O", 0.1716, 0.7012, 0.0877], ["O", 0.9182, 0.7453, 0.1248], ["O", 0.6963, 0.6256, 0.0893], ["O", 0.8618, 0.1232, 0.3011], ["Ga", 0.5556, 0.7074, 0.4338], ["O", 0.2494, 0.1148, 0.5371], ["O", 0.6132, 0.2129, 0.7805], ["O", 0.392, 0.1955, 0.3621], ["O", 0.9239, 0.7952, 0.6954], ["O", 0.09, 0.5868, 0.7656], ["Ga", 0.7105, 0.0285, 0.877], ["Ga", 0.3327, 0.7328, 0.635], ["Ga", 0.1596, 0.4534, 0.4042], ["Zr", 0.506, 0.9699, 0.1009], ["O", 0.5471, 0.0226, 0.9164], ["O", 0.8752, 0.6284, 0.9103], ["Ga", 0.9082, 0.959, 0.663], ["Zr", 0.4474, 0.1642, 0.8375], ["O", 0.3037, 0.9172, 0.9807], ["Ga", 0.6557, 0.9548, 0.3749], ["O", 0.6375, 0.2333, 0.2051], ["Ga", 0.6178, 0.8651, 0.6576], ["O", 0.2816, 0.3566, 0.1751], ["O", 0.0443, 0.5208, 0.1035], ["O", 0.4564, 0.8507, 0.6642], ["Ga", 0.5965, 0.1816, 0.5921], ["Zr", 0.1123, 0.1953, 0.6656], ["O", 0.6161, 0.6882, 0.284], ["Ga", 0.9673, 0.3936, 0.1764], ["O", 0.8037, 0.1501, 0.9467], ["O", 0.6594, 0.4256, 0.915], ["O", 0.4499, 0.5168, 0.0585], ["O", 0.3791, 0.0937, 0.1577], ["O", 0.2204, 0.5199, 0.946], ["O", 0.3419, 0.5887, 0.7074], ["O", 0.7998, 0.8846, 0.9204], ["Zr", 0.4365, 0.2666, 0.1952], ["O", 0.5957, 0.5636, 0.5142], ["O", 0.1029, 0.0891, 0.9742], ["O", 0.6746, 0.0931, 0.4644], ["Ga", 0.3396, 0.9848, 0.6224], ["Zr", 0.3104, 0.0339, 0.3336], ["Ga", 0.7212, 0.5904, 0.6194], ["O", 0.4718, 0.0894, 0.6537], ["O", 0.4029, 0.3564, 0.8225], ["O", 0.6833, 0.0044, 0.1134], ["Zr", 0.0622, 0.6298, 0.9437], ["O", 0.2415, 0.8646, 0.7072], ["O", 0.1277, 0.0623, 0.2855], ["Zr", 0.2541, 0.4519, 0.7714]]}, "structure_after_r2scan": {"lattice_angstrom": [[10.802, 0.1, -0.002], [0.1, 11.101, -0.249], [-0.002, -0.249, 11.409]], "sites_fractional": [["Zr", 0.8455, 0.2066, 0.4687], ["O", 0.8943, 0.3927, 0.9331], ["O", 0.9838, 0.2389, 0.1141], ["Zr", 0.9622, 0.9564, 0.3323], ["Ga", 0.6873, 0.3818, 0.2686], ["Zr", 0.0328, 0.6526, 0.6158], ["O", 0.7412, 0.9789, 0.7093], ["Ga", 0.4784, 0.4549, 0.4577], ["Ga", 0.329, 0.2646, 0.5104], ["O", 0.4766, 0.7878, 0.0755], ["Ga", 0.7756, 0.7136, 0.2222], ["O", 0.4906, 0.3162, 0.5473], ["O", 0.1368, 0.2976, 0.8282], ["Ga", 0.9237, 0.8725, 0.0245], ["Ga", 0.815, 0.7561, 0.8162], ["Ga", 0.0873, 0.1003, 0.1354], ["Zr", 0.7679, 0.3287, 0.7818], ["O", 0.0658, 0.8041, 0.3267], ["Ga", 0.5284, 0.6458, 0.1477], ["O", 0.9227, 0.2228, 0.7601], ["O", 0.0168, 0.3869, 0.3213], ["O", 0.1765, 0.7091, 0.5308], ["O", 0.9205, 0.0032, 0.5026], ["Zr", 0.9963, 0.2376, 0.9216], ["O", 0.9494, 0.9932, 0.1361], ["O", 0.6806, 0.7263, 0.719], ["Ga", 0.5028, 0.4002, 0.9527], ["O", 0.4675, 0.2512, 0.0142], ["O", 0.2908, 0.08, 0.7799], ["O", 0.8885, 0.6052, 0.2921], ["O", 0.7851, 0.3764, 0.4018], ["O", 0.794, 0.8729, 0.3027], ["O", 0.5103, 0.9589, 0.2863], ["O", 0.0475, 0.4991, 0.5127], ["Zr", 0.7888, 0.1375, 0.1391], ["O", 0.2321, 0.3327, 0.6338], ["O", 0.3097, 0.4187, 0.4367], ["O", 0.0459, 0.0273, 0.7327], ["O", 0.7941, 0.4144, 0.147], ["Ga", 0.901, 0.5021, 0.4182], ["O", 0.1663, 0.5853, 0.2955], ["O", 0.7377, 0.253, 0.6099], ["O", 0.0534, 0.8165, 0.9228], ["Zr", 0.1788, 0.9463, 0.8543], ["Ga", 0.7775, 0.5139, 0.9992], ["O", 0.0065, 0.2401, 0.5355], ["O", 0.7882, 0.4784, 0.7063], ["Zr", 0.2619, 0.7463, 0.364], ["O", 0.5254, 0.4222, 0.3014], ["Ga", 0.0315, 0.6682, 0.2207], ["O", 0.3996, 0.6743, 0.4701], ["O", 0.2817, 0.873, 0.2363], ["Ga", 0.3008, 0.8024, 0.0898], ["O", 0.6376, 0.8415, 0.4928], ["O", 0.3164, 0.9054, 0.4615], ["Zr", 0.2647, 0.5252, 0.1259], ["O", 0.3695, 0.65, 0.2263], ["O", 0.8562, 0.6278, 0.5306], ["O", 0.1712, 0.6986, 0.0877], ["O", 0.9169, 0.7453, 0.1218], ["O", 0.694, 0.6348, 0.0893], ["O", 0.8666, 0.127, 0.3043], ["Ga", 0.5608, 0.7046, 0.4365], ["O", 0.252, 0.1142, 0.5428], ["O", 0.6345, 0.1988, 0.81], ["O", 0.384, 0.1978, 0.3599], ["O", 0.9291, 0.7961, 0.6966], ["O", 0.0907, 0.5813, 0.767], ["Ga", 0.7127, 0.0439, 0.8684], ["Ga", 0.3314, 0.7268, 0.631], ["Ga", 0.1547, 0.4544, 0.3921], ["Zr", 0.5053, 0.9678, 0.093], ["O", 0.5474, 0.0188, 0.9191], ["O", 0.8701, 0.6318, 0.9067], ["Ga", 0.9116, 0.9578, 0.6575], ["Zr", 0.4525, 0.1611, 0.8383], ["O", 0.3041, 0.9151, 0.9795], ["Ga", 0.6529, 0.952, 0.3709], ["O", 0.6373, 0.234, 0.2011], ["Ga", 0.619, 0.871, 0.6536], ["O", 0.2743, 0.3593, 0.1807], ["O", 0.0433, 0.5207, 0.1009], ["O", 0.4535, 0.851, 0.6604], ["Ga", 0.5908, 0.1808, 0.5742], ["Zr", 0.1095, 0.1957, 0.6693], ["O", 0.6169, 0.6889, 0.2879], ["Ga", 0.9638, 0.3976, 0.1715], ["O", 0.8213, 0.1378, 0.9601], ["O", 0.6578, 0.4348, 0.9105], ["O", 0.4513, 0.5119, 0.0651], ["O", 0.3763, 0.0915, 0.1562], ["O", 0.2243, 0.5168, 0.9453], ["O", 0.3437, 0.5841, 0.7024], ["O", 0.798, 0.8898, 0.9168], ["Zr", 0.4324, 0.2645, 0.1966], ["O", 0.6008, 0.5614, 0.5115], ["O", 0.1112, 0.0895, 0.9766], ["O", 0.6731, 0.0976, 0.451], ["Ga", 0.3396, 0.9843, 0.6258], ["Zr", 0.3199, 0.0279, 0.3344], ["Ga", 0.722, 0.5909, 0.6208], ["O", 0.4862, 0.0885, 0.6555], ["O", 0.4121, 0.3504, 0.821], ["O", 0.6846, 0.9984, 0.1183], ["Zr", 0.0602, 0.6256, 0.9428], ["O", 0.2342, 0.8538, 0.7078], ["O", 0.1314, 0.0646, 0.2837], ["Zr", 0.2578, 0.4517, 0.7726]]}, "run_times": ["r²SCAN and HSE06 on the channel's crystal in our DFT code (8 atoms): 26 s on 16 vCPUs (Intel Xeon).", "melt, quench and vibrations of the glass with PET-MAD, 6 runs (108 atoms): 845 to 2,530 s each on 4 vCPUs (AMD EPYC, Intel Xeon).", "r²SCAN relaxation of the glass in our DFT code, 6 runs (108 atoms): 100 to 278 s each on 16 vCPUs (AMD EPYC, Intel Xeon).", "levels of the glass in our DFT code, once with HSE06 and twice with dielectric-dependent PBE0, 6 runs (108 atoms): 224 to 487 s each on 16 vCPUs (AMD EPYC, Intel Xeon).", "melt and quench of the insulator on the channel with PET-MAD, 10 runs (231 atoms): 720 to 1,363 s each on 16 vCPUs (AMD EPYC, Intel Xeon).", "r²SCAN relaxation of the stack in our DFT code, 10 runs (231 atoms): 115 to 566 s each on 16 vCPUs (AMD EPYC, Intel Xeon)."]}